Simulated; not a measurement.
{"formula": "PbSnBr4", "space_group": "P2/m", "property": "relaxed structure and formation energy", "method": {"name": "r²SCAN+rVV10", "program": "dft", "known_error": "On layered crystals in our tests, it missed measured formation enthalpies by 0.08 eV per atom and volumes by 1.9% on average. Its competing phases and elements may have used any of our builds. Put on one zero, their energies agreed within 0.13 meV per atom in nine of ten, but about one magnetic run in fifty ended in another state."}, "notes": ["A learned potential took the relaxation's first steps, and DFT finished it. No distortion of lower symmetry was looked for, except any that an order of spins or orbitals brings, so the crystal may be unstable against one.", "The values with spin–orbit coupling rest on a further run, with no atom moved. All the others leave it out. In our tests on four compounds of Pb, formation energies lay 0.12 eV per atom below measured enthalpies on average without the coupling, and 0.03 below with it.", "The hull is built from a list of measured and predicted phases of these elements, in the same method. Most of those were relaxed by a learned potential and then loosely by DFT, which in a few left the potential's cell as it was.", "Without spin–orbit coupling, which lowers free atoms of Tl, Pb, Bi and Po, the cohesive energy is too high.", "A label such as Br1 counts that element's sites, in the structure's order.", "The formation energy is relative to fcc Pb, grey Sn and solid Br₂.", "Without spin–orbit coupling, the gap in r²SCAN+rVV10 of a halide of Tl or Pb is typically about 10% too narrow.", "With spin–orbit coupling a gap in r²SCAN+rVV10 is usually too narrow, so it needn't be nearer the real one than the gap without."], "values": {"formation_energy_eV_per_atom": -0.896, "energy_above_hull_meV_per_atom": 48, "cohesive_energy_eV_per_atom": 2.98, "band_gap_eV": 2.24, "gap_is_direct": false, "least_direct_gap_eV": 2.42, "density_g_per_cm3": 5.19, "volume_Å3_per_atom": 34.44, "magnetic_order": "none", "formation_energy_with_spin_orbit_eV_per_atom": -0.843, "band_gap_with_spin_orbit_eV": 1.96, "least_direct_gap_with_spin_orbit_eV": 2.13, "dimensions_of_bonding": 2, "is_polar": false, "nearest_neighbours_Å": {"Sn–Br": 3.0, "Pb–Br": 3.04}, "neighbours": {"Pb": "6 Br at 3.04 Å [PbBr₆ octahedron]", "Sn": "6 Br at 3.00 Å [SnBr₆ octahedron]", "Br1": "2 Sn at 3.00 Å and 1 Pb at 3.04 Å", "Br2": "1 Sn at 3.00 Å and 2 Pb at 3.04 Å"}, "lowest_mixture_of_other_formulas": [{"formula": "PbBr2", "space_group": "Pnma", "share_of_atoms": 0.5, "formation_energy_eV_per_atom": -1.055, "structure_is_from": "the Materials Project"}, {"formula": "SnBr2", "space_group": "Pnma", "share_of_atoms": 0.5, "formation_energy_eV_per_atom": -0.832, "structure_is_from": "the Materials Project"}], "energy_above_that_mixture_meV_per_atom": 48}, "structure": {"cell": {"a": 6.31, "b": 4.349, "c": 7.53, "beta": 90.01}, "sites": [["Pb", "1a", 0, 0, 0], ["Sn", "1f", 0, 0.5, 0.5], ["Br", "2m", 0.2637, 0, 0.3377], ["Br", "2n", 0.2672, 0.5, 0.8291]], "relaxed_in": "r²SCAN+rVV10", "before_relaxation": {"source": "a calculated one from the Alexandria database", "space_group": "P2/m", "cell": {"a": 6.875, "b": 4.445, "c": 7.675, "beta": 90.45}, "sites": [["Pb", "1a", 0, 0, 0], ["Sn", "1f", 0, 0.5, 0.5], ["Br", "2m", 0.2402, 0, 0.3399], ["Br", "2n", 0.2432, 0.5, 0.8312]]}}, "notes_on_the_results": {"notes": ["Through its 6 Br, Pb shares edges with 2 Pb and 4 Sn. Through its 6 Br, Sn shares edges with 4 Pb and 2 Sn.", "The strongest bonds, judged by their lengths, form layers, and the shortest contact between those is Br–Br at 3.86 Å.", "Another structure of this formula, one from Alexandria in space group C2/m, is level with the crystal, and has nearly the same volume.", "No moments survive from a start with parallel spins.", "The band gap is indirect, from a point near k = (0.5, 0.33, 0) to the zone-boundary point k = (0.5, 0, 0). The least direct gap lies at the zone-boundary point k = (0.5, 0, 0). Here k is in the reciprocal axes of the conventional cell."]}, "run_times": {"relaxation_and_ground_state": ["The learned potential PET-MAD, first guess at the structure, which DFT may not use (6 atoms): 12 s on 4 vCPUs (AMD EPYC).", "r²SCAN+rVV10 single point, 2 runs (6 atoms): 5 s (32 k-points) and 21 s (48 k-points, spin-polarised) on 4 vCPUs (Intel Xeon).", "r²SCAN+rVV10 relaxation (6 atoms, 48 k-points, 6 steps): 14 s on 4 vCPUs (Intel Xeon).", "r²SCAN+rVV10 relaxation (6 atoms, 180 k-points, 2 steps): 8 s on 16 vCPUs (Intel Xeon).", "r²SCAN+rVV10 single point with band energies, 2 runs (6 atoms, 48 k-points): 9 s (bands at 102 k-points) and 9 s (bands at 26 k-points) on 4 vCPUs (Intel Xeon).", "r²SCAN+rVV10+SOC single point with band energies, 2 runs (6 atoms, 32 k-points): 6 s (bands at 14 k-points) and 6 s (with a search for the band edges over many further k-points) on 16 vCPUs (Intel Xeon).", "Together these used 10 vCPU-minutes."]}}